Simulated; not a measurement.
{"formula": "Ga4NbO8", "space_group": "C2/m", "property": "Bader charges", "method": {"name": "r²SCAN, with Bader's analysis of the density", "program": "our DFT code", "known_error": "In our tests on over 100 crystals, our DFT code's and VASP's mean charges of an element differed by 0.01 e in the median, and by about 0.3 e at most, in perchlorates, where our DFT code's match a calculation with all the electrons."}, "notes": ["Sites are numbered by element in the order of the structure's list, and are given only where an element's atoms differ by 0.05 e or more.", "A Bader charge is not an oxidation state: in a salt it's usually smaller, and in an alloy it also counts how the atoms share the space.", "Our own script averages the atoms' charges, and gives any maximum of the density on a bond between two like atoms of a non-metal or metalloid to those atoms.", "The remaining notes are on the crystal's structure and ground state.", "r²SCAN can choose the wrong magnetic order, or give one to a crystal that really has none."], "caution": "The crystal's structure or ground state is in some doubt; see the notes after the results.", "structure": {"cell": {"a": 12.414, "b": 3.01, "c": 9.788, "beta": 125.25}, "sites": [["Ga", "4i", 0.2363, 0, 0.6282], ["Ga", "4i", 0.4603, 0, 0.2903], ["Nb", "2a", 0, 0, 0], ["O", "4i", 0.1057, 0, 0.6777], ["O", "4i", 0.1705, 0, 0.2242], ["O", "4i", 0.3551, 0, 0.5445], ["O", "4i", 0.4372, 0, 0.089]], "relaxed_in": "r²SCAN", "starting_structure": "a calculated one, made by putting other elements into a structure from the Materials Project or the Crystallography Open Database and relaxing it with the learned potential PET-OMat"}, "values": {"mean_charges_e": {"Ga": 1.99, "Nb": 2.52, "O": -1.31}, "charges_of_unlike_sites_e": {"Ga1": 2.03, "Ga2": 1.95}, "mean_basin_volumes_Å3": {"Ga": 7.9, "Nb": 10.3, "O": 13.4}}, "ground_state": {"method": "r²SCAN", "program": "our DFT code", "energy_above_hull_meV_per_atom": 32, "magnetic_order": "antiferromagnetic"}, "notes_on_the_results": {"notes": ["The remaining notes are on the crystal's structure and ground state.", "In r²SCAN, a gap as narrow as this crystal's is often half the real one, or less."]}, "run_times": {"this_property": ["Our DFT code, r²SCAN single point with Bader charges (26 atoms, 320 k-points, spin-polarised): 2.8 min on 16 vCPUs (AMD EPYC)."]}}